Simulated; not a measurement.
{"formula": "Ba2Bi3", "space_group": "Immm", "property": "surface energy and work function", "of": {"face": "(0 0 1)", "termination": "Ba, with 3 Bi at 2.27 Å beneath it as cut"}, "method": {"name": "r²SCAN+rVV10 on a slab", "program": "dft", "known_error": "In our r²SCAN tests, work functions were 0.2 eV too low on average and up to 0.7 (37 faces of 16 crystals), and five elements' mean surface energies within 21% of measurement; compounds' are untested."}, "notes": ["The surface stress is rough: in our test on one face of a metal, it went from 0.8 to 1.9 N/m with the mesh and the thickness.", "The cut breaks 21.1 Ba–Bi (3.66 to 3.69 Å) bonds per nm², for the two new faces together.", "The slab is bare and stoichiometric. A learned potential (PET-OMat) chose its cut and starting positions, from which r²SCAN+rVV10 relaxed it. A reconstruction may have been missed, and no other thickness was tried.", "The values leave out spin–orbit coupling."], "caution": "The crystal's structure or ground state is in some doubt; see the notes after the results.", "values": {"surface_energy_J_per_m2": 0.84, "work_function_eV": 1.49, "tensile_surface_stress_averaged_over_directions_N_per_m": 0.2, "outer_atoms_move_out_from_slab_middle_A": {"Ba": -0.36}}, "structure": {"cell": {"a": 4.79, "b": 7.908, "c": 10.165}, "sites": [["Ba", "4i", 0, 0, 0.2766], ["Bi", "2b", 0, 0.5, 0.5], ["Bi", "4g", 0, 0.2955, 0]], "relaxed_in": "r²SCAN+rVV10", "starting_structure": "a measured one from the Crystallography Open Database", "slab": {"atoms": 15, "thickness_A": 15.2, "surface_cell": {"a": 4.79, "b": 7.91, "gamma": 90.0}}}, "ground_state": {"method": "r²SCAN+rVV10", "program": "dft", "energy_above_hull_meV_per_atom": 0, "magnetic_order": "none"}, "notes_on_the_results": {"notes": ["The remaining notes are on the crystal's structure and ground state.", "Learned potentials relaxed some other structures of this formula and put them higher, and DFT didn't calculate them, so one may still be lower."]}, "run_times": {"this_property": ["The learned potential PET-OMat, first guess at the structure, which DFT may not use (5 atoms): 11 s on 4 vCPUs (AMD EPYC).", "The learned potential PET-OMat, screening and relaxations of candidate slabs, 4 runs (at most 112 atoms): from 25 s (1 face) to 2.4 min (12 faces) on 16 vCPUs (AMD EPYC), summing to 4.3 min.", "r²SCAN+rVV10 relaxation in a fixed cell, 5 runs (cell with vacuum): from 21 s (15 atoms, 40 k-points, 4 steps) to 2.2 min (40 atoms, 18 k-points, 8 steps) on 16 vCPUs (AMD EPYC), summing to 5.8 min.", "r²SCAN+rVV10 single point, 10 runs: from 12 s (5 atoms, 960 k-points) to 1.7 min (40 atoms, 40 k-points, cell with vacuum) on 16 vCPUs (AMD EPYC), summing to 6.7 min.", "Together these used 4.5 vCPU-hours.", "These runs were for 5 cuts of its faces together."]}}